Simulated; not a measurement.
{"formula": "AgAlS2", "space_group": "P3m1", "property": "core-level shift in X-ray photoemission", "of": {"line": "S 2p", "reference": "2H-TaS₂, in space group 194"}, "method": {"name": "r²SCAN without spin–orbit coupling, with a core electron taken out of one atom in a supercell of 36 atoms, and the valence electrons relaxed (ΔSCF). Our own script subtracts the reference crystal's result", "program": "VASP 6.6.1, with our DFT code and pydefect 0.10.1 for a charged supercell's images", "known_error": "In our tests on 31 lines of mostly covalent crystals with a gap and no oxygen or halogen, it missed the measured shifts by 0.3 eV on average, usually too high, and by about 0.9 in diamond, AlN and ZnS, while in ionic oxides most shifts were about 1 eV too high."}, "notes": ["The hole leaves the supercell charged. The screening part includes a correction of +0.35 eV for its periodic images, with the electrons' permittivity of 6.5 to 7.5 that our DFT code gives in r²SCAN.", "Counted from the valence band's top, as the known error's measurements of such crystals are too, a shift tells as much of that top as of the atom's charge. Counted from the Fermi level, as most spectra are, the line would lie higher by up to that top's real distance from the conduction band. The top is r²SCAN's, whose error differs between kinds of state, so a small shift between two crystals with unlike tops may be the functional's.", "The sites of S are numbered as the structure lists them, and a value without a site is the mean over its atoms.", "A positive shift is a higher binding energy than the reference's. The initial-state part is from the level's depth in the ground state, and the screening part is positive where the hole is screened less well than in the reference. Satellites, vibrations and surfaces are left out.", "The level's depth is from the crystal's own cell, and the screening part from two runs of the supercell with the same settings, with the hole and without. There the hole's atom is a species of its own, and the others may have softer PAW files.", "The reference was calculated at its measured structure.", "The remaining notes are on the crystal's structure and ground state.", "The measured crystal that matches it was made under high pressure, and may be only metastable at normal pressure.", "A real form can lie above another if it is made at high pressure or temperature. DFT can also misrank two forms, as r²SCAN puts rutile above anatase, and hcp Co above bcc.", "r²SCAN puts Cu's and Ag's filled d levels too high, so such a compound's gap is typically 0.6 to 1.1 eV too narrow, and can close."], "values": {"binding_energy_from_the_valence_band_top_eV": 160.77, "binding_energy_shift_eV": -0.04, "initial_state_part_eV": -0.7, "screening_part_eV": 0.66, "binding_energy_from_the_valence_band_top_by_site_eV": {"S1": 160.81, "S2": 160.73}, "binding_energy_shift_by_site_eV": {"S1": 0.0, "S2": -0.08}, "initial_state_part_by_site_eV": {"S1": -0.74, "S2": -0.66}, "screening_part_by_site_eV": {"S1": 0.74, "S2": 0.58}, "counted_from": "the valence band's top", "reference_counted_from": "the Fermi level"}, "structure": {"cell": {"a": 3.517, "c": 6.852}, "sites": [["Ag", "1a", 0, 0, 0], ["Al", "1b", "1/3", "2/3", 0.4652], ["S", "1a", 0, 0, 0.6462], ["S", "1c", "2/3", "1/3", 0.2614]], "relaxed_in": "r²SCAN", "starting_structure": "a measured one from the Crystallography Open Database"}, "ground_state": {"method": "r²SCAN", "program": "our DFT code", "energy_above_hull_meV_per_atom": 74, "magnetic_order": "none"}, "notes_on_the_results": {"notes": ["The remaining notes are on the crystal's structure and ground state.", "The crystal lies 74 meV per atom above another structure of this formula, a measured one (COD 1509153) in space group I-42d."]}, "run_times": {"this_property": ["Our DFT code, r²SCAN DFPT permittivity and Born charges with their ground state (4 atoms, 320 k-points, further k-points of its own for the field's response): 20 s on 4 vCPUs (AMD EPYC).", "pydefect, image-charge correction: 2 s on 4 vCPUs (Intel Xeon).", "Its runs, timed or not, include those on its reference."]}}